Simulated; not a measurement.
{"formula": "Hf2InC", "space_group": "P6_3/mmc", "property": "relaxed structure and ground state", "method": {"name": "r²SCAN", "program": "dft", "spin_orbit_shift_from": {"band gap": "r²SCAN+SOC", "formation energy": "r²SCAN+SOC"}, "in_general": "The crystal is relaxed with density functional theory in a plane-wave PAW code, using r²SCAN, a meta-GGA functional, with spin. DFT starts from a learned potential's guess (PET-MAD or PET-OMat) where that lies near the starting structure, and from the starting structure too where the guess goes far. A few collinear magnetic orders are tried wherever a moment survives, and the relaxation keeps the starting symmetry unless such an order lowers it. All this is at 0 K, for perfectly ordered crystals, without zero-point energy, spin–orbit coupling, a Hubbard U or long-range dispersion forces.", "caveats": ["In tests, the formation energies of hafnium's oxides and nitrides differed by up to 0.07 eV per atom between programs that used the same functional."]}, "structure": {"cell": {"a": 3.314, "c": 14.784}, "sites": [["Hf", "4f", "1/3", "2/3", 0.5824], ["In", "2c", "1/3", "2/3", 0.25], ["C", "2a", 0, 0, 0]], "relaxed_in": "r²SCAN", "starting_structure": "a calculated one from the Materials Project", "before_relaxation": {"space_group": "P6_3/mmc", "cell": {"a": 3.31, "c": 14.773}, "sites": [["Hf", "4f", "1/3", "2/3", 0.5823], ["In", "2c", "1/3", "2/3", 0.25], ["C", "2a", 0, 0, 0]]}}, "values": {"volume_Å3_per_atom": 17.58, "density_g_per_cm3": 11.42, "formation_energy_eV_per_atom": -0.819, "cohesive_energy_eV_per_atom": 6.5, "band_gap_eV": 0.0, "formation_energy_with_spin_orbit_eV_per_atom": -0.823, "band_gap_with_spin_orbit_eV": 0.0, "magnetic_order": "none"}, "notes_on_the_results": {"notes": ["Relaxed Hf₂InC: space group P6_3/mmc, 8 atoms in the primitive cell, 17.58 Å³ per atom, 11.42 g/cm³", "Neighbours: Hf has 3 C at 2.27 Å, 9 Hf (3 at 3.10 and 6 at 3.31 Å) and 3 In at 3.13 Å. In has 6 Hf at 3.13 Å and 6 In at 3.31 Å [anticuboctahedron]. C has 6 Hf at 2.27 Å [CHf₆ octahedron, angles 86 to 94°].", "Formation energy: −0.819 eV per atom, from hcp Hf (space group P6_3/mmc), tetragonal In (space group I4/mmm) and graphite (space group P6_3/mmc).", "Magnetism: no moments. No lower state came from starting with parallel spins.", "Band gap (r²SCAN): none, so it is a metal. The density of states at the Fermi level, averaged over about 0.1 eV, is 0.23 per eV per atom.", "In r²SCAN it is a metal with spin–orbit coupling and without it. The coupling hardly changes the density of states at the Fermi level.", "In r²SCAN the coupling lowers the formation energy by 0.004 eV per atom, to −0.823."]}, "run_times": {"this_calculation": ["r²SCAN single point, 5 runs (8 atoms): from 6 s (98 k-points, spin-polarised) to 18 s (900 k-points) on 4 vCPUs (AMD EPYC), summing to 60 s.", "r²SCAN relaxation (8 atoms, 363 k-points, 5 steps): 19 s on 4 vCPUs (AMD EPYC).", "r²SCAN single point with band energies (8 atoms, 432 k-points, bands at 150 k-points): 28 s on 4 vCPUs (AMD EPYC).", "r²SCAN single point with density of states (8 atoms, 162 k-points, 1,296-point k-mesh for the density of states): 8 s on 4 vCPUs (AMD EPYC).", "r²SCAN+SOC single point with density of states (8 atoms, 162 k-points, 1,296-point k-mesh for the density of states): 17 s on 16 vCPUs (AMD EPYC).", "Together these used 12 vCPU-minutes."]}}